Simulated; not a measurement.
{"formula": "Bi2O3", "space_group": "Pccn", "property": "lattice thermal conductivity", "of": {"temperature_K": 300}, "method": {"name": "the phonons' Boltzmann equation with three-phonon, four-phonon and isotope scattering, and wave-like tunnelling between branches, on forces from r²SCAN", "program": "The DFT code, phono3py 4.13 and FourPhonon 1.3, with our own scripts for the force constants", "known_error": "In our test of r²SCAN near 300 K on 7 crystals with such strongly damped phonons, it was typically a factor of 1.4 from the measured value, and mostly too low."}, "notes": ["The conductivity is a mean over directions, for the perfect lattice as it is at 0 K, whether or not that survives to this temperature.", "The force constants were fitted to the forces in 70 randomly displaced supercells, with Born charges found by perturbation theory with r²SCAN.", "The strongest bonds set the cubic forces' share, which says little of a loosely held atom.", "The carriers' medians are weighted by the heat that each mode carries, and that of the free path needn't be the product of the other two. These medians follow whichever modes still carry the heat, so more scattering can raise them.", "The carriers' speed along a direction is only its part that way, and the figures that name no direction are of the mean.", "Branches are counted from the lowest at each wavevector.", "The phonons' mesh has 405 wavevectors, and a listed mode's share of the heat is that of all its equivalent wavevectors together. The modes nearest Γ also stand for the longer waves that the mesh misses, so their shares, and those of the lowest frequencies, depend on the mesh.", "Tunnelling between branches is in the conductivity, and is left out of the shares of the heat and of the medians.", "The grains' walls are taken to scatter every phonon. The values by axis within one grain have the bulk crystal's tunnelling.", "An element's sites are numbered in the order in which the structure lists them.", "Wavevectors q are in the reciprocal axes of the conventional cell.", "The vibrations are calculated without spin–orbit coupling, which can shift them with such heavy atoms."], "caution": "Some of these results are doubtful; see the notes after them.", "structure": {"cell": {"a": 5.118, "b": 12.689, "c": 5.602}, "sites": [["Bi", "8e", 0.0418, 0.1261, 0.1823], ["O", "4c", 0.25, 0.25, 0.4902], ["O", "8e", 0.1256, 0.0575, 0.8343]], "relaxed_in": "r²SCAN", "starting_structure": "a measured one from the Crystallography Open Database"}, "values": {"conductivity_W_per_m_K": 1.7, "conductivity_by_axis_W_per_m_K": {"a": 0.99, "b": 2.7, "c": 1.5}, "isotopically_pure_conductivity_W_per_m_K": 1.7, "conductivity_in_100_nm_grains_W_per_m_K": 1.4, "conductivity_by_axis_within_one_100_nm_grain_W_per_m_K": {"a": 0.79, "b": 2.3, "c": 1.2}, "frequency_below_which_heat_is_carried_in_100_nm_grains_cm-1": {"50%": 41, "90%": 386}, "percent_of_heat_by_the_lowest_three_branches_in_100_nm_grains": 45, "lattice_thermal_diffusivity_mm2_per_s": 0.91, "isochoric_heat_capacity_MJ_per_m3_K": 1.9, "heat_carriers": {"median_free_path_nm": 11, "median_speed_km_per_s": 1.5, "median_lifetime_ps": 8.5, "percent_of_heat_capacity_that_carries_half_the_heat": 1.6}, "heat_carriers_along_the_best_direction": {"median_speed_km_per_s": 1.4, "median_lifetime_ps": 7.4, "percent_of_heat_capacity_that_carries_half_the_heat": 1.2}, "heat_carriers_along_the_worst_direction": {"median_speed_km_per_s": 0.86, "median_lifetime_ps": 11, "percent_of_heat_capacity_that_carries_half_the_heat": 0.66}, "frequency_below_which_heat_is_carried_cm-1": {"50%": 32, "90%": 346}, "percent_of_heat_by_frequency_cm-1": {"0 to 50": 65, "50 to 100": 11, "100 to 150": 7, "150 to 200": 2, "200 to 250": 3, "250 to 300": 1, "300 to 350": 2, "350 to 400": 2, "400 to 450": 2, "over 450": 5}, "percent_of_heat_by_branch": {"1": 22, "2": 19, "3": 15, "4": 4, "5": 4, "6": 2, "7 to 60": 34}, "modes_that_carry_the_most_heat": [{"branch": 1, "at": "q = (0, 1/5, 0)", "equivalent_wavevectors": 2, "frequency_cm-1": 10, "speed_km_per_s": 1.9, "lifetime_ps": 130, "percent_of_heat": 2.8}, {"branch": 2, "at": "q = (1/9, 1/5, 0)", "equivalent_wavevectors": 4, "frequency_cm-1": 14, "speed_km_per_s": 1.6, "lifetime_ps": 60, "percent_of_heat": 2.2}, {"branch": 3, "at": "q = (0, 0, 1/9)", "equivalent_wavevectors": 2, "frequency_cm-1": 20, "speed_km_per_s": 2.9, "lifetime_ps": 30, "percent_of_heat": 2.0}, {"branch": 1, "at": "q = (1/9, 1/5, 1/9)", "equivalent_wavevectors": 8, "frequency_cm-1": 15, "speed_km_per_s": 1.5, "lifetime_ps": 38, "percent_of_heat": 1.9}, {"branch": 2, "at": "q = (0, 1/5, 1/9)", "equivalent_wavevectors": 4, "frequency_cm-1": 19, "speed_km_per_s": 2.1, "lifetime_ps": 33, "percent_of_heat": 1.9}, {"branch": 3, "at": "q = (1/9, 0, 1/9)", "equivalent_wavevectors": 4, "frequency_cm-1": 23, "speed_km_per_s": 2.5, "lifetime_ps": 21, "percent_of_heat": 1.7}, {"branch": 1, "at": "q = (0, 1/5, 1/9)", "equivalent_wavevectors": 4, "frequency_cm-1": 14, "speed_km_per_s": 1.8, "lifetime_ps": 42, "percent_of_heat": 1.6}, {"branch": 3, "at": "q = (1/9, 1/5, 1/9)", "equivalent_wavevectors": 8, "frequency_cm-1": 29, "speed_km_per_s": 2.5, "lifetime_ps": 12, "percent_of_heat": 1.6}], "heat_capacity_weighted_anharmonic_linewidth_percent_of_frequency": 4.4, "cubic_forces_at_classical_thermal_displacements_percent_of_harmonic": 15, "four_phonon_percent_of_heat_carrying_phonons_scattering": 12, "tunnelling_percent_of_conductivity": 20}, "ground_state": {"method": "r²SCAN", "program": "dft", "energy_above_hull_meV_per_atom": 0, "magnetic_order": "none"}, "notes_on_the_results": {"notes": ["The conductivity would be 12% higher without four-phonon scattering, and unchanged in the relaxation-time approximation.", "Our own correction for the longest sound waves, which phono3py's mesh samples poorly, gives 9% of the conductivity.", "Tunnelling isn't calculated again for the mean values without four-phonon scattering, with one isotope of each element and in grains, but is held at 0.34 W/(m K).", "By the fitted force constants, the lowest optical mode at Γ is 32 cm⁻¹, with 84% of its kinetic energy on Bi and 16% on O (16% on O2); and the lowest mode of the waves that double the cell, at q = (0, 1/2, 0), is 23 cm⁻¹, moving the atoms mostly along a, with 88% of its kinetic energy on Bi and 12% on O. Under 40 cm⁻¹ the fit can be off by tens of cm⁻¹, and can hide a weak instability.", "At 300 K its phonons are strongly damped. Heat then also shifts their frequencies, which is left out, and can change the value by a third or more.", "A separate calculation of its harmonic spectrum, by frozen waves, found no imaginary mode at its own wavevectors.", "The remaining notes are on the crystal's structure and ground state.", "Without spin–orbit coupling, a wide gap in r²SCAN of an oxide of Bi is typically within about 10% of the measured edge of absorption."]}, "run_times": {"this_property": ["Drawing of randomly displaced supercells: 2 s on 4 vCPUs (Intel Xeon).", "r²SCAN single point, 40 runs: from 13 s (60 atoms, 2 k-points) to 32 s (80 atoms, 2 k-points) on 4 vCPUs (AMD EPYC), summing to 15 min.", "r²SCAN single point, 34 runs: from 11 s (80 atoms, 3 k-points) to 38 s (100 atoms, 2×2×2 k-mesh) on 16 vCPUs (AMD EPYC), summing to 9.5 min.", "r²SCAN DFPT permittivity and Born charges with their ground state (20 atoms, 48 k-points, further k-points of its own for the field's response): 35 s on 16 vCPUs (AMD EPYC).", "phono3py and FourPhonon, phonon Boltzmann transport with three-phonon scattering and randomly sampled four-phonon processes, after a fit of force constants to given forces (20 atoms, 405 three-phonon q-points): 5.3 min on 16 vCPUs (AMD EPYC).", "Together these used 5.1 vCPU-hours."]}}